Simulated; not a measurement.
{"formula": "ZrTi2Ni4Sb4", "space_group": "I-42m", "property": "electric field gradients and quadrupole couplings", "method": {"name": "r²SCAN", "program": "our DFT code", "known_error": "In our tests on 74 crystals, 83 quadrupole couplings of various elements lay typically 10% from the measured ones, and within 25% four times in five, though small ones can be far off."}, "notes": ["The gradients are for atoms at rest. Vzz is the tensor's principal value of largest size. A coupling is the size of eQVzz/h, for the isotope's tabulated quadrupole moment Q (Stone, IAEA, INDC(NDS)-0833, 2021). A site's number counts its element's sites in the structure's order.", "Spin–orbit coupling is left out, which can move the gradients at and beside Sb. In our tests it moved some heavy elements' by next to nothing, and Bi's in Bi₂Se₃ by over half.", "The gradient at Ni is less sure than the known error says. In our repeats of gradients over 0.3 × 10²¹ V/m² that passed our other checks, our DFT code's and VASP's sizes differed by over a quarter at 17 of 48 sites of Ni and 12 of 44 of Ir, against 4% of all others."], "caution": "Some of these results are doubtful; see the notes after them.", "structure": {"cell": {"a": 5.954, "c": 11.733}, "sites": [["Zr", "2a", 0, 0, 0], ["Ti", "4d", 0, 0.5, 0.25], ["Ni", "8i", 0.2408, 0.2408, 0.1328], ["Sb", "4c", 0, 0.5, 0], ["Sb", "4e", 0, 0, 0.2635]], "relaxed_in": "r²SCAN", "starting_structure": "a calculated one from the Open Quantum Materials Database"}, "values": {"sites": {"Zr": {"Vzz_1e21_V_per_m2": -0.8, "asymmetry": 0.0, "isotope": "91Zr", "quadrupole_coupling_size_MHz": 3.41, "highest_NQR_line_MHz": 1.02}, "Ti": {"Vzz_1e21_V_per_m2": 0.22, "asymmetry": 0.0, "isotope": "49Ti", "quadrupole_coupling_size_MHz": 1.34, "highest_NQR_line_MHz": 0.286}, "Ni": {"Vzz_1e21_V_per_m2": -3.21, "asymmetry": 0.58, "isotope": "61Ni", "quadrupole_coupling_size_MHz": 12.6, "highest_NQR_line_MHz": 6.62}, "Sb1": {"Vzz_1e21_V_per_m2": -8.21, "asymmetry": 0.98, "isotope": "121Sb", "quadrupole_coupling_size_MHz": 108, "highest_NQR_line_MHz": 28.6}, "Sb2": {"Vzz_1e21_V_per_m2": -7.54, "asymmetry": 0.7, "Vzz_axis": "at right angles to c", "isotope": "121Sb", "quadrupole_coupling_size_MHz": 98.9, "highest_NQR_line_MHz": 27.5}}}, "ground_state": {"method": "r²SCAN", "program": "our DFT code", "energy_above_hull_meV_per_atom": 11, "magnetic_order": "none"}, "notes_on_the_results": {"notes": ["By Löwdin's projections, Sb1's p orbital along the axis of Vzz holds 1.30 electrons, and the two across it 1.27 each on average; Sb2's p orbital along the axis of Vzz holds 1.33 electrons, and the two across it 1.25 each on average. These counts move charge from anions to cations, so they compare only between sites with like neighbours, and to about 0.03 electron. In our tests an imbalance of under 0.2 electron followed the gradient poorly.", "Where the asymmetry is near 1, Vzz's sign and axis say little.", "The remaining notes are on the crystal's structure and ground state.", "Without spin–orbit coupling, a narrow gap in r²SCAN of a compound of Sb, Te, Hg or Tl can be too wide as well as too narrow."]}, "run_times": {"this_property": ["Our DFT code, r²SCAN single point with electric field gradients (11 atoms, 200 k-points): 19 s on 4 vCPUs (AMD EPYC).", "Our DFT code, r²SCAN single point (11 atoms, 200 k-points): 27 s on 4 vCPUs (AMD EPYC).", "Together these used 3.1 vCPU-minutes."]}}